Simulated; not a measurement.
{"property": "XPS core-level shifts at a defect", "host": "zinc-blende GaSb", "formula": "GaSb", "space_group": "F-43m", "defect": "Ga on a site of Sb next to a vacancy of Sb", "symbol": "Ga_Sb–v_Sb(-1)", "charge": -1, "series": ["Core-level shifts of the host's atoms around native defects in zinc-blende GaSb"], "method": "Every value is calculated by DFT, and not measured, in the plane-wave PAW program VASP 6.6.1. The cell has 216 sites, on a lattice from r²SCAN in our DFT code, with one mean-value k-point, a cutoff of 410 eV, a finer grid for the density than usual and the PAW files Ga_GW and Sb_d_GW. The Ga that gets a hole has Ga_d_GW instead, whose d shell is in the valence, both with the hole and without, but not in the relaxation or the table of atoms. The start is the lowest state of this charge in an earlier search of many sites, shapes and spins, in r²SCAN and HSE06. Its relaxation is in the meta-GGA r²SCAN, as a closed shell. That state's bonds, charges and core levels are used to choose at most three atoms, within 5.5 Å of the defect. On that structure, r²SCAN, the screened hybrid HSE06 and the GGA PBEsol give each one's binding energy as the difference of two total energies (ΔSCF), without and with a whole core hole. Its electron leaves the cell, the valence electrons relax, and the atoms and the other core electrons are held. The hole has no spin, and there is no spin–orbit coupling. Such an energy holds a constant of the PAW file, so only its shift is given, from a reference in the same supercell. Our own code aligns each cell with the perfect one by its far atoms' core levels, and takes out the potential of a charged defect's images, as Kumagai and Oba's point charges (Phys. Rev. B 89, 195205) in the crystal's calculated static permittivity. Bader charges are from critic2, with the smooth valence density summed in the whole density's basins, so they can differ from all-electron ones. The warm-ups start from neutral atoms' density, which in a charged cell draws a harmless warning from VASP's mixer (BRMIX).", "definitions": "A positive shift is to a higher binding energy. It's that between two peaks of one sample, with one Fermi level, in the limit of few defects. A defect that moves the Fermi level also moves all the peaks together, which isn't counted. A charged defect's own potential is counted, with no screening by free carriers or by a nearby defect of the other sign. The initial-state part is from the Kohn–Sham core level in the ground state, and the screening part is the rest, which is negative where the electrons screen the hole better than at the reference. The final state is the one that an SCF with a closed shell reached, and there are no satellites, widths or intensities. Few atoms lie beside a dilute defect, so a shift doesn't show that its peak could be seen. A small v is a vacancy.", "lab_check": "This method missed its lab check, whose mark was a mean miss of 25%. On 36 shifts of a host's atom with one or two known bonds changed, r²SCAN's mean miss was 0.63 eV, or 56% of the measured shifts' mean size (59% in HSE06 and 52% in PBEsol). Of the 34 that were measured at 0.3 eV or more, it gave 33 the right sign and 1 almost no shift, but it gave the smaller shift of Si–H in silicon the wrong sign. All are lines of O, C, Si, Ge or As, so no metal's line was checked, and none was measured at a lone defect in a bulk crystal. They are of the same bond at a surface, at an interface or in a film, where its strain, screening and charge differ. Our shift was too large in 13 of the 14 where our defect was charged (mostly O–H), and too small in 15 of the 22 where it was neutral. On 6 shifts between two forms of a guest, mostly in heavily doped or implanted samples, r²SCAN's mean miss was 2.55 eV (89%), with every sign right. Most of that miss is from two shifts in SiO₂ between forms of opposite charge, which it made about 2.5 times too large.", "known_error": "In our tests in r²SCAN, a cell about twice as large moved 35 shifts at 16 charged defects by a mean 0.02 eV (1.5% of their mean size) and at most 0.08, and 12 shifts at 6 neutral ones by a mean 0.04 eV (6%) and at most 0.15, at a deep defect in silicon. A cutoff of 600 eV with harder PAW files for the light elements moved 20 shifts by a mean 0.01 eV (0.7%). Like atoms' core levels in the perfect cells differ by up to 0.04 eV, and mostly by under 0.01, so a shift of under 0.1 eV means little. Searching 61 defects again, with three times the random moves, found a lower state at 7 of their 183 stable charges (4%).", "notes": ["With one k-point, atoms that should be alike beside a deep defect in silicon can differ in their places and shifts, and the most shifted of them is the one given. This host's narrow gap probably gives it the same error."], "lines": [{"line": "Ga 2p", "atom": "Ga1", "which": "part of the defect itself, on no site of Ga's own or sharing one", "neighbours_in_r²SCAN": "4 Ga at 2.41 to 2.47 Å", "Bader_charge_in_r²SCAN_e": 0.0, "against": "the line of Ga in the perfect crystal", "shift_eV": {"r²SCAN": -1.34, "HSE06": -1.38, "PBEsol": -1.16}, "agreement_between_methods": "The three methods agree on the sign. They span 0.22 eV, or 17% of their mean size.", "parts_in_r²SCAN_eV": {"initial_state": -1.11, "screening": -0.23}, "alignment_and_images_included_in_r²SCAN_eV": -0.2, "reference_sites_in_r²SCAN": [{"neighbours": "4 Sb at 2.65 Å", "Bader_charge_e": 0.31}]}, {"line": "Sb 3d", "atom": "Sb17", "which": "of the Sb at and around the defect, the one with the largest initial-state shift, which is on or near a site of its own, 4.3 Å from the nearest part of the defect", "neighbours_in_r²SCAN": "4 Ga at 2.65 to 2.68 Å", "Bader_charge_in_r²SCAN_e": -0.32, "against": "the line of Sb in the perfect crystal", "shift_eV": {"r²SCAN": -0.3, "HSE06": -0.31, "PBEsol": -0.28}, "agreement_between_methods": "The three methods agree on the sign. They span 0.03 eV, or 10% of their mean size.", "parts_in_r²SCAN_eV": {"initial_state": -0.29, "screening": -0.01}, "alignment_and_images_included_in_r²SCAN_eV": -0.2, "reference_sites_in_r²SCAN": [{"neighbours": "4 Ga at 2.65 to 2.66 Å", "Bader_charge_e": -0.31}]}, {"line": "Ga 2p", "atom": "Ga8", "which": "of the Ga at and around the defect, the one with the largest positive initial-state shift, which is on or near a site of its own, 3.2 Å from the nearest part of the defect", "neighbours_in_r²SCAN": "3 Sb at 2.60 to 2.61 Å", "Bader_charge_in_r²SCAN_e": 0.29, "against": "the line of Ga in the perfect crystal", "no_value": {"r²SCAN": "With the core hole, the far atoms feel about half of the usual charge or less, by a rough test of ours. So unless a filled defect level is only polarised, the valence band may have given the defect much of an electron, leaving a hole spread over the cell, whose energy this cell can't give."}}], "structure_in_r²SCAN": {"shape": "One Ga lies on a 4-fold site of Sb, with 4 Ga at 2.41 to 2.47 Å. A 4-fold site of Sb is empty, 4.39 Å from the Ga.", "largest_force_eV_per_Å": 0.03, "triplet_above_the_closed_shell_at_this_structure_and_k_point_eV": 0.57, "primitive_cell_Å": ["3.0663 -3.0663 0.0000", "-3.0662 0.0000 -3.0659", "3.0663 3.0663 0.0000"], "supercell_matrix": [[3, 6, 3], [3, 0, 3], [3, 0, -3]], "nearest_image_Å": 18.4}, "run_times": ["r²SCAN relaxation in VASP, with core levels and a triplet's single point (215 atoms): 7,865 s on 16 vCPUs (Intel Xeon).", "r²SCAN relaxation of the perfect cell in VASP, with core levels (216 atoms): 5,455 s on 16 vCPUs (Intel Xeon).", "r²SCAN single point in VASP, and its Bader charges in critic2, 2 runs (215 to 216 atoms): 4,252 to 4,642 s each on 16 vCPUs (AMD EPYC).", "r²SCAN single points without a core hole and with each, in VASP, from a semilocal warm-up, 5 runs (215 to 216 atoms): 3,869 to 5,850 s each on 16 vCPUs (AMD EPYC, Intel Xeon).", "HSE06 single point without a core hole, in VASP, from a semilocal warm-up, 4 runs (215 to 216 atoms): 12,891 to 18,218 s each on 16 vCPUs (AMD EPYC, Intel Xeon).", "HSE06 single point with a core hole, in VASP, from a semilocal warm-up, 4 runs (215 to 216 atoms): 15,067 to 19,507 s each on 16 vCPUs (AMD EPYC, Intel Xeon).", "PBEsol single points without a core hole and with each, in VASP, from a semilocal warm-up, 4 runs (215 to 216 atoms): 2,411 to 4,369 s each on 16 vCPUs (AMD EPYC, Intel Xeon).", "PBEsol single point without a core hole, in VASP, from a semilocal warm-up (216 atoms): 2,911 s on 16 vCPUs (AMD EPYC)."]}